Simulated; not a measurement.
{"formula": "CaLa2MgRu", "space_group": "P4/mmm", "property": "orbital make-up of the electronic states", "method": {"name": "r²SCAN, with Löwdin's projections of the states", "program": "our DFT code", "known_error": "In our tests on 61 crystals, our DFT code and VASP agreed within 0.05 eV on a centre and 1 point on a share nine times in ten, but another choice of orbitals often changes a share by 10 to 60% of itself, and typically moves a centre by 0.1 eV, or by 0.3 for an early metal's d and 0.7 for a metal's p."}, "notes": ["Our DFT code projects the states on free atoms' orbitals, made orthogonal by Löwdin's method, and our own script averages over energy, so counts and shares are approximate.", "A shell's centre is the mean energy of the middle 80% of its filled states, over all its element's atoms, and its marks are the means around their 10% and 90% points. Its count includes its share of the bonds, so a formally empty shell has one too.", "Energies are from the Fermi level, and states are counted down to −12 eV, or −17 for La 5d. A shell may have gaps between its marks, so its centre is a mean and needn't be a level. Weight in a distant band can pull a mark far out, and the centre too.", "Densities of states are of both spins, and are converged to about 5%, except beside narrow peaks and in dips. Those at the Fermi level are averaged over about 0.1 eV, so beside a steep edge they take in its tail.", "The rest of the states lies in shells that aren't named, such as most elements' outer s, or in no orbital, as between the atoms. Most metals' empty p shells aren't projected on, so their neighbours' counts and shares take in part of that weight.", "The empty d shell of Ca is projected on for the shares, and not for the counts.", "The d shells of Ca and La are wide enough to take in part of the neighbours' states, so their weight in the filled states and at the Fermi level can be too high.", "The f shell of La is empty in the free atom, so its count is mixed in from other states, and its weight in the filled states and at the Fermi level depends much on the projection."], "values": {"filled_shells": {"La 5d": {"electrons_per_atom": 2.4, "centre_eV": -1.63, "lower_mark_eV": -2.9, "upper_mark_eV": -0.3}, "La 4f": {"electrons_per_atom": 0.2, "centre_eV": -1.44, "lower_mark_eV": -2.6, "upper_mark_eV": -0.2}, "Ru 4d": {"electrons_per_atom": 7.5, "centre_eV": -2.19, "lower_mark_eV": -2.9, "upper_mark_eV": -1.0}}, "states_at_the_fermi_level_per_eV_per_atom": 0.73, "mean_states_per_eV_per_atom_in_ranges_from_the_fermi_level": {"−1.5 to 0 eV": 0.77, "−0.3 to 0 eV": 0.88, "0 to 0.3 eV": 0.77, "0 to 1.5 eV": 1.02}, "shares_at_the_fermi_level_percent": {"La 5d": 43, "Ca 3d": 15, "Ru 4d": 11, "La 4f": 4, "the rest": 26}, "states_at_the_fermi_level_per_eV_per_atom_of_its_element": {"Ca 3d": 0.56, "La 5d": 0.79, "La 4f": 0.079, "Ru 4d": 0.41}}, "structure": {"cell": {"a": 5.403, "c": 5.531}, "sites": [["Ca", "1a", 0, 0, 0], ["La", "2e", 0, 0.5, 0.5], ["Mg", "1c", 0.5, 0.5, 0], ["Ru", "1d", 0.5, 0.5, 0.5]], "relaxed_in": "r²SCAN", "starting_structure": "a calculated one from the Alexandria database"}, "ground_state": {"method": "r²SCAN", "program": "our DFT code", "energy_above_hull_meV_per_atom": 85, "magnetic_order": "none"}, "notes_on_the_results": {"notes": ["Within 1.5 eV of the Fermi level the density of states, per eV and atom and averaged over about 0.1 eV, is highest (1.50) at +1.15 eV. Within 1.5 eV of the Fermi level it is lowest (0.48) at −1.35 eV."]}, "run_times": {"this_property": ["Our DFT code, r²SCAN single point with density of states, 2 runs (5 atoms, 7×7×7 k-mesh, 12×12×12 k-mesh for the density of states): 28 to 35 s each on 4 vCPUs (AMD EPYC).", "Of these, the runs added for the analysis of the shells (methods run: r²SCAN) used 2.3 vCPU-minutes.", "Of these, the runs added for the analysis of the Fermi level (methods run: r²SCAN) used 1.9 vCPU-minutes.", "A calculation may also rest on runs that weren't added for it."]}}